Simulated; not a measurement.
{"formula": "Nb3V2B6", "space_group": "Cmmm", "property": "relaxed structure and formation energy", "method": {"name": "r²SCAN", "program": "dft", "known_error": "On alloys and other crystals with few anions or none in our tests, it missed measured formation enthalpies by 0.05 eV per atom and volumes by 1.5% on average. Its competing phases and elements may have used any of our builds. Put on one zero, their energies agreed within 0.13 meV per atom in nine of ten, but about one magnetic run in fifty ended in another state."}, "notes": ["A learned potential took the relaxation's first steps, and DFT finished it. No distortion of lower symmetry was looked for, except any that an order of spins or orbitals brings, so the crystal may be unstable against one.", "The hull is built from a list of measured and predicted phases of these elements, in the same method. Most of those were relaxed by a learned potential and then loosely by DFT, which in a few left the potential's cell as it was.", "In our tests the cohesive energies of 22 transition metals missed by 0.4 eV per atom on average, and a compound carries its elements' errors in proportion.", "The states at the Fermi level are averaged over about 0.1 eV.", "A label such as Nb1 counts that element's sites, in the structure's order.", "The formation energy is relative to bcc Nb, bcc V and α-rhombohedral B.", "Our list of phases has no other structure of this formula, so none was compared."], "values": {"formation_energy_eV_per_atom": -0.824, "energy_above_hull_meV_per_atom": 43, "cohesive_energy_eV_per_atom": 6.8, "band_gap_eV": 0.0, "states_at_fermi_level_per_eV_per_atom": 0.31, "unenhanced_sommerfeld_coefficient_mJ_per_K2_per_mol_of_atoms": 0.73, "density_g_per_cm3": 6.73, "volume_Å3_per_atom": 9.99, "magnetic_order": "none", "dimensions_of_bonding": 3, "is_polar": false, "nearest_neighbours_Å": {"B–B": 1.81, "V–B": 2.3, "Nb–B": 2.36}, "neighbours": {"Nb1": "12 B (8 at 2.41 and 4 at 2.47 Å) and 8 Nb (4 at 3.06, 2 at 3.08 and 2 at 3.22 Å)", "Nb2": "7 B (6 at 2.36 and 1 at 2.41 Å), 4 V at 2.83 Å and 6 Nb (2 at 3.06, 2 at 3.08 and 2 at 3.22 Å)", "V": "7 B (2 at 2.30, 4 at 2.32 and 1 at 2.52 Å), 6 V (2 at 2.77, 2 at 3.08 and 2 at 3.22 Å) and 4 Nb at 2.83 Å", "B1": "2 B at 1.83 Å (115° apart), 6 V (2 at 2.30 and 4 at 2.32 Å) and 1 Nb at 2.41 Å", "B2": "2 B at 1.81 Å (116° apart), 6 Nb (4 at 2.36 and 2 at 2.47 Å) and 1 V at 2.52 Å", "B3": "3 B (2 at 1.81 and 1 at 1.84 Å) and 6 Nb (2 at 2.36 and 4 at 2.41 Å)"}, "lowest_mixture_of_other_formulas": [{"formula": "Nb3B4", "space_group": "Immm", "share_of_atoms": 0.636, "formation_energy_eV_per_atom": -0.837, "structure_is_from": "the Materials Project"}, {"formula": "VB", "space_group": "Cmcm", "share_of_atoms": 0.364, "formation_energy_eV_per_atom": -0.917, "structure_is_from": "the Materials Project"}], "energy_above_that_mixture_meV_per_atom": 43}, "structure": {"cell": {"a": 3.08, "b": 22.167, "c": 3.218}, "sites": [["Nb", "2a", 0, 0, 0], ["Nb", "4i", 0, 0.3809, 0], ["V", "4j", 0, 0.1982, 0.5], ["B", "4i", 0, 0.2723, 0], ["B", "4j", 0, 0.0846, 0.5], ["B", "4j", 0, 0.4586, 0.5]], "relaxed_in": "r²SCAN", "before_relaxation": {"source": "a calculated one from the Open Quantum Materials Database", "space_group": "Cmmm", "cell": {"a": 3.087, "b": 22.238, "c": 3.228}, "sites": [["Nb", "2a", 0, 0, 0], ["Nb", "4i", 0, 0.3806, 0], ["V", "4j", 0, 0.1983, 0.5], ["B", "4i", 0, 0.272, 0], ["B", "4j", 0, 0.0847, 0.5], ["B", "4j", 0, 0.4585, 0.5]]}}, "notes_on_the_results": {"notes": ["No lower state came from starting with parallel or opposed spins."]}, "run_times": {"relaxation_and_ground_state": ["The learned potential PET-OMat, first guess at the structure, which DFT may not use (11 atoms): 11 s on 4 vCPUs (AMD EPYC).", "r²SCAN single point, 7 runs (11 atoms): from 8 s (100 k-points, spin-polarised) to 24 s (432 k-points, spin-polarised, light settings) on 4 vCPUs (AMD EPYC), summing to 1.9 min.", "r²SCAN single point, 5 runs: from 9 s (11 atoms, 960 k-points) to 18 s (22 atoms, 240 k-points, spin-polarised, light settings) on 16 vCPUs (AMD EPYC), summing to 68 s.", "r²SCAN relaxation (11 atoms, 480 k-points, 6 steps): 10 s on 16 vCPUs (AMD EPYC).", "r²SCAN single point with band energies (11 atoms, 560 k-points, bands at 429 k-points): 11 s on 16 vCPUs (AMD EPYC).", "Together these used 32 vCPU-minutes."]}}